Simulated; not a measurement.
{"formula": "Ba3CaCo2O8", "space_group": "P-3m1", "property": "relaxed structure and formation energy", "method": {"name": "r²SCAN+U (U = 2.3 eV on Co)", "program": "dft", "known_error": "On oxides and halides with a U in our tests, it missed measured formation enthalpies by 0.03 eV per atom and volumes by 1% on average. Its competing phases and elements may have used one too. Put on one zero, their energies agreed within 0.13 meV per atom in nine of ten, but about one magnetic run in fifty ended in another state."}, "notes": ["A learned potential took the relaxation's first steps, and DFT finished it. No distortion of lower symmetry was looked for, except any that an order of spins or orbitals brings, so the crystal may be unstable against one.", "The hull is built from a list of measured and predicted phases of these elements, in the same method. Most of those were relaxed by a learned potential and then loosely by DFT, which in a few left the potential's cell as it was.", "The energies of the metals with a U, and of O₂, F₂ and Cl₂, each have a shift that is fitted to measured formation enthalpies.", "A label such as Ba1 counts that element's sites, in the structure's order.", "The formation energy is relative to bcc Ba, fcc Ca, Co's fitted energy and O₂'s fitted energy.", "Our list of phases has no other structure of this formula, so none was compared.", "Its gap is called direct or indirect in the zone of the magnetic cell, which is twice as large as the crystal's primitive cell and folds its bands.", "In our tests on oxides, the gap in r²SCAN with a U missed measured ones by 0.5 eV on average, and was about as often too wide as too narrow.", "r²SCAN+U can choose the wrong magnetic order, or give one to a crystal that really has none."], "values": {"formation_energy_eV_per_atom": -2.266, "energy_above_hull_meV_per_atom": 33, "band_gap_eV": 1.88, "gap_is_direct": false, "least_direct_gap_eV": 1.91, "density_g_per_cm3": 5.1, "volume_Å3_per_atom": 16.23, "magnetic_order": "antiferromagnetic", "kind_of_order_is_decided_in_this_method": true, "net_moment_μB_per_formula_unit": 0.0, "dimensions_of_bonding": 3, "is_polar": false, "nearest_neighbours_Å": {"Co–O": 1.74, "Ca–O": 2.27, "Ba–O": 2.46}, "neighbours": {"Ba1": "12 O (6 at 2.91 and 6 at 3.41 Å)", "Ba2": "10 O (1 at 2.46, 6 at 2.97 and 3 at 3.09 Å)", "Ca": "6 O at 2.27 Å [CaO₆ octahedron, angles 84 to 96°]", "Co": "4 O (1 at 1.74 and 3 at 1.80 Å) [CoO₄ tetrahedron, angles 105 to 113°]", "O1": "1 Co at 1.74 Å and 4 Ba (1 at 2.46 and 3 at 3.41 Å)", "O2": "1 Co at 1.80 Å, 1 Ca at 2.27 Å and 4 Ba (1 at 2.91, 2 at 2.97 and 1 at 3.09 Å)"}, "shortest_distances_of_other_pairs_Å": {"Ba–Co": 3.32, "Ba–Ca": 3.6}, "lowest_mixture_of_other_formulas": [{"formula": "Ba2CoO4", "space_group": "P2_1/c", "share_of_atoms": 0.5, "formation_energy_eV_per_atom": -2.26, "structure_is_from": "the Materials Project"}, {"formula": "BaCoO3", "space_group": "P6_3/mmc", "share_of_atoms": 0.357, "formation_energy_eV_per_atom": -1.956, "structure_is_from": "the Materials Project"}, {"formula": "CaO", "space_group": "Fm-3m", "share_of_atoms": 0.143, "formation_energy_eV_per_atom": -3.293, "structure_is_from": "the Materials Project"}], "energy_above_that_mixture_meV_per_atom": 33}, "structure": {"cell": {"a": 5.906, "c": 7.522}, "sites": [["Ba", "1a", 0, 0, 0], ["Ba", "2d", "1/3", "2/3", 0.3451], ["Ca", "1b", 0, 0, 0.5], ["Co", "2d", "1/3", "2/3", 0.787], ["O", "2d", "1/3", "2/3", 0.0186], ["O", "6i", 0.1719, 0.8281, 0.6918]], "relaxed_in": "r²SCAN+U (U = 2.3 eV on Co)", "before_relaxation": {"source": "a calculated one from the Alexandria database", "space_group": "P-3m1", "cell": {"a": 5.978, "c": 7.596}, "sites": [["Ba", "1a", 0, 0, 0], ["Ba", "2d", "1/3", "2/3", 0.3431], ["Ca", "1b", 0, 0, 0.5], ["Co", "2d", "1/3", "2/3", 0.7843], ["O", "2d", "1/3", "2/3", 0.0145], ["O", "6i", 0.1722, 0.8278, 0.691]]}}, "notes_on_the_results": {"notes": ["Through its 12 O, Ba1 shares faces with 6 Ba and 2 Ca, edges with 6 Ba and 6 Co, and corners with 6 Ba. Through its 10 O, Ba2 shares faces with 6 Ba, 3 Ca and 1 Co, edges with 3 Co, and corners with 9 Ba and 1 Co. Through its 6 O, Ca shares faces with 8 Ba, and corners with 6 Co. Through its 4 O, Co shares a face with 1 Ba, edges with 6 Ba, and corners with 1 Ba and 3 Ca.", "Occupations of the d shells' natural orbitals, out of 1 for each spin, with U = 2.3 eV on Co: Co, majority 1.00 × 2, 0.99 × 3 and minority 0.44, 0.43, 0.42, 0.31 × 2."]}, "run_times": {"relaxation_and_ground_state": ["The learned potential PET-OMat, first guess at the structure, which DFT may not use (14 atoms): 8 s on 4 vCPUs (Intel Xeon).", "r²SCAN+U single point, 10 runs: from 8 s (14 atoms, 36 k-points, light settings) to 20 s (28 atoms, 24 k-points, spin-polarised, light settings) on 4 vCPUs (AMD EPYC), summing to 2.5 min.", "r²SCAN+U single point, 4 runs (spin-polarised): from 10 s (28 atoms, 24 k-points, light settings) to 34 s (28 atoms, 120 k-points) on 16 vCPUs (AMD EPYC), summing to 66 s.", "r²SCAN+U relaxation (14 atoms, 48 k-points, spin-polarised, 5 steps): 11 s on 16 vCPUs (AMD EPYC).", "r²SCAN+U single point with band energies, 2 runs (28 atoms, 120 k-points, spin-polarised): 42 s (bands at 39 k-points) and 56 s (bands at 74 k-points) on 16 vCPUs (AMD EPYC).", "Together these used 57 vCPU-minutes."]}}